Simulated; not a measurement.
{"formula": "YAc3P2N6", "space_group": "P-3m1", "property": "band gap", "method": {"name": "HSE06, without phonons or spin–orbit coupling, but for the values that name the coupling", "program": "dft", "known_error": "In our tests on 150 semiconductors to which it gave 1 to 4 eV, HSE06 missed the measured gap by 0.3 eV on average, and was up to about 1 eV too narrow in ionic ones."}, "notes": ["The change that spin–orbit coupling makes to the gap is from HSE06 made self-consistent with it."], "values": {"band_gap_eV": 2.01, "gap_type": "indirect", "valence_top_at": "A", "conduction_bottom_at": "K", "least_direct_gap_eV": 2.26, "least_direct_gap_at": "A", "band_gap_with_spin_orbit_eV": 2.01, "least_direct_gap_with_spin_orbit_eV": 2.26}, "structure": {"cell": {"a": 5.817, "c": 6.779}, "sites": [["Y", "1a", 0, 0, 0], ["Ac", "1b", 0, 0, 0.5], ["Ac", "2d", "1/3", "2/3", 0.1574], ["P", "2d", "1/3", "2/3", 0.6902], ["N", "6i", 0.1814, 0.8186, 0.7931]], "relaxed_in": "r²SCAN", "starting_structure": "a calculated one from the Alexandria database"}, "ground_state": {"method": "r²SCAN", "program": "dft", "energy_above_hull_meV_per_atom": 12, "band_gap_eV": 1.5, "band_gap_with_spin_orbit_eV": 1.5, "magnetic_order": "none"}, "run_times": {"this_property": ["HSE06 single point with band energies (12 atoms, 100 k-points, bands at 4 k-points): 54 s on 32 vCPUs (Intel Xeon).", "HSE06 single point (12 atoms, 18 k-points): 4 s on 16 vCPUs (AMD EPYC).", "HSE06+SOC single point (12 atoms, 18 k-points): 3.4 min on 32 vCPUs (Intel Xeon).", "Together these used 2.3 vCPU-hours."]}}